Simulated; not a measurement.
{"formula": "NaCe(CO3)2", "space_group": "Pmc2_1", "property": "electric field gradients and quadrupole couplings", "method": {"name": "r²SCAN+U (U = 1 eV on Ce)", "program": "dft", "known_error": "In our tests on 74 crystals, none a known magnet or with a U, 83 quadrupole couplings lay typically 10% from the measured ones, but small ones can be far off, and in four salts with nearly degenerate d orbitals Fe's Mössbauer splittings were mostly 1.6 to 3 times too large."}, "notes": ["The gradients are for atoms at rest. Vzz is the tensor's principal value of largest size. A coupling is the size of eQVzz/h, for the isotope's tabulated quadrupole moment Q (Stone, IAEA, INDC(NDS)-0833, 2021). A site's number counts its element's sites in the structure's order.", "Spin–orbit coupling is left out, which can move the gradients at and beside Ce. In our tests it moved some heavy elements' by next to nothing, and Bi's in Bi₂Se₃ by over half.", "The gradients are those of the magnetic state, whose order, uneven filling of the orbitals or slight distortion can give a site a gradient or an asymmetry that the structure's symmetry forbids. Where it makes a site's atoms differ, the largest is given. An NQR line leaves out the hyperfine field of that order, which would split it.", "The remaining notes are on the crystal's structure and ground state.", "In our tests on UO₂, CeO₂ and CeF₃, the gap in r²SCAN+U was about 1 to 3 eV too narrow (against the measured gaps in Chen and Kaltsoyannis, J. Phys. Chem. C 126, 11426, 2022; Lukens et al., Chemical Science, 2023; and Itoh et al., Journal of Luminescence, 2009).", "r²SCAN+U can choose the wrong magnetic order, or give one to a crystal that really has none."], "caution": "Some of these results are doubtful; see the notes after them.", "values": {"sites": {"Na": {"Vzz_1e21_V_per_m2": 1.19, "asymmetry": 0.84, "Vzz_axis": "along b", "isotope": "23Na", "quadrupole_coupling_size_MHz": 2.99, "highest_NQR_line_MHz": 1.66}, "Ce": {"Vzz_1e21_V_per_m2": null}, "C1": {"Vzz_1e21_V_per_m2": 2.97, "asymmetry": 0.11}, "C2": {"Vzz_1e21_V_per_m2": 3.23, "asymmetry": 0.16}, "O1": {"Vzz_1e21_V_per_m2": 10.3, "asymmetry": 0.82, "isotope": "17O", "quadrupole_coupling_size_MHz": 6.37, "highest_NQR_line_MHz": 1.74}, "O2": {"Vzz_1e21_V_per_m2": -12.6, "asymmetry": 0.97, "isotope": "17O", "quadrupole_coupling_size_MHz": 7.81, "highest_NQR_line_MHz": 2.08}, "O3": {"Vzz_1e21_V_per_m2": 11.9, "asymmetry": 0.81, "isotope": "17O", "quadrupole_coupling_size_MHz": 7.34, "highest_NQR_line_MHz": 2.0}, "O4": {"Vzz_1e21_V_per_m2": 10.9, "asymmetry": 0.96, "isotope": "17O", "quadrupole_coupling_size_MHz": 6.76, "highest_NQR_line_MHz": 1.8}}}, "structure": {"cell": {"a": 5.15, "b": 6.409, "c": 7.125}, "sites": [["Na", "2a", 0, 0.0226, 0], ["Ce", "2b", 0.5, 0.3645, 0.2964], ["C", "2a", 0, 0.4677, 0.9689], ["C", "2b", 0.5, 0.0865, 0.7161], ["O", "2a", 0, 0.3553, 0.3853], ["O", "2b", 0.5, 0.2688, 0.6386], ["O", "4c", 0.2185, 0.3788, 0.0052], ["O", "4c", 0.2876, 0.009, 0.2528]], "relaxed_in": "r²SCAN+U (U = 1 eV on Ce)", "starting_structure": "a calculated one from the Materials Project"}, "ground_state": {"method": "r²SCAN+U", "program": "dft", "energy_above_hull_meV_per_atom": 0, "magnetic_order": "ferromagnetic", "kind_of_order_is_decided_in_this_method": false}, "notes_on_the_results": {"notes": ["In 10²¹ V/m², Vzz comes out as −1.03 (asymmetry 0.93) at Ce. That isn't given as a value, since the f shell may be partly filled, and this calculation can't be relied on for which of its orbitals are filled.", "Where the asymmetry is near 1, Vzz's sign and axis say little.", "The remaining notes are on the crystal's structure and ground state.", "The magnetic order is undecided, since the lowest states are too close to rank with confidence.", "The gap depends on the order: in r²SCAN+U and on the same k-points, another state, with opposed spins and no net moment, has a gap that is 0.06 eV wider.", "The electrons with a U may settle in several states, and this is the lowest that a search found in this cell."]}, "run_times": {"this_property": ["r²SCAN+U single point with electric field gradients (20 atoms, 160 k-points, spin-polarised): 44 s on 16 vCPUs (Intel Xeon)."]}}